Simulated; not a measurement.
{"formula": "Ba2Pd6InGe", "space_group": "C2/m", "property": "electric field gradients and quadrupole couplings", "method": {"name": "r²SCAN", "program": "our DFT code", "known_error": "In our tests on 74 crystals, 83 quadrupole couplings of various elements lay typically 10% from the measured ones, and within 25% four times in five, though small ones can be far off."}, "notes": ["The gradients are for atoms at rest. Vzz is the tensor's principal value of largest size. A coupling is the size of eQVzz/h, for the isotope's tabulated quadrupole moment Q (Stone, IAEA, INDC(NDS)-0833, 2021). A site's number counts its element's sites in the structure's order.", "Spin–orbit coupling is left out, which can move the gradients at and beside In. In our tests it moved some heavy elements' by next to nothing, and Bi's in Bi₂Se₃ by over half."], "caution": "Some of these results are doubtful; see the notes after them.", "structure": {"cell": {"a": 12.28, "b": 5.732, "c": 8.498, "beta": 129.98}, "sites": [["Ba", "4i", 0.25, 0, 0.7957], ["Pd", "4i", 0.2518, 0, 0.3851], ["Pd", "8j", 0.0276, 0.2464, 0.2928], ["In", "2a", 0, 0, 0], ["Ge", "2d", 0, 0.5, 0.5]], "relaxed_in": "r²SCAN", "starting_structure": "a calculated one from the Alexandria database"}, "values": {"sites": {"Ba": {"Vzz_1e21_V_per_m2": 2.22, "asymmetry": 0.22, "isotope": "137Ba", "quadrupole_coupling_size_MHz": 12.7, "highest_NQR_line_MHz": 6.38}, "Pd1": {"Vzz_1e21_V_per_m2": -8.83, "asymmetry": 0.12, "isotope": "105Pd", "quadrupole_coupling_size_MHz": 141, "highest_NQR_line_MHz": 42.2}, "Pd2": {"Vzz_1e21_V_per_m2": -10.2, "asymmetry": 0.29, "isotope": "105Pd", "quadrupole_coupling_size_MHz": 163, "highest_NQR_line_MHz": 48.2}, "In": {"Vzz_1e21_V_per_m2": -25.1, "asymmetry": 0.15, "Vzz_axis": "at 36° to its shortest bond (to Pd)", "isotope": "115In", "quadrupole_coupling_size_MHz": 468, "highest_NQR_line_MHz": 77.9}, "Ge": {"Vzz_1e21_V_per_m2": -11.5, "asymmetry": 0.07, "isotope": "73Ge", "quadrupole_coupling_size_MHz": 54.6, "highest_NQR_line_MHz": 9.1}}}, "ground_state": {"method": "r²SCAN", "program": "our DFT code", "energy_above_hull_meV_per_atom": 43, "magnetic_order": "none"}, "notes_on_the_results": {"notes": ["By Löwdin's projections, In's p orbital along the axis of Vzz holds 0.95 electrons, and the two across it 0.62 each on average. These counts move charge from anions to cations, so they compare only between sites with like neighbours, and to about 0.03 electron. In our tests such counts followed large changes of a gradient, but not always those of about 10%.", "The gradient at Pd1 and Pd2 is what is left of large parts that cancel. In our repeats of gradients over 0.3 × 10²¹ V/m² that passed our other checks, our DFT code's and VASP's sizes differed by over a quarter at 3 of 36 sites of Pd and 12 of 55 of Pt.", "At Ba, Pd1, Pd2 and Ge, a coarser mesh of k-points may change the gradient by up to a quarter, or by 0.04 × 10²¹ V/m² where it is small."]}, "run_times": {"this_property": ["Our DFT code, r²SCAN single point with electric field gradients, 2 runs (10 atoms): 47 s (864 k-points) and 69 s (1,764 k-points) on 16 vCPUs (Intel Xeon).", "Our DFT code, r²SCAN single point (10 atoms, 384 k-points): 42 s on 16 vCPUs (Intel Xeon).", "Together these used 42 vCPU-minutes."]}}